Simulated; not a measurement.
{"material": "amorphous In₄₀Ga₃₃Zn₂₇ oxide", "nominal_atomic_percent": {"Ga": 13.95, "In": 16.91, "O": 57.72, "Zn": 11.42}, "how_its_cells_were_made": "The learned potential PET-MAD-S 1.6 cooled 6 melts of about 97 atoms (starting temperature 3100 to 3500 K) at 67 to 76 K/ps, with its pressure corrected to DFT's, to 45% of their starting temperature, and then to 300 K in a few ps. VASP, in r²SCAN+rVV10 without spin, then relaxed each glass's atoms and volume at 0 K. Springs kept the hot anions from pairing. So fast a quench leaves more disorder than a real glass has, and the composition may really crystallise or unmix.", "cell": "Number 4 of 5. One cell's values scatter about the glass's.", "atoms_in_the_cell": {"Ga": 14, "In": 16, "O": 56, "Zn": 11}, "structure": {"method": "A learned potential's quench, last relaxed in r²SCAN+rVV10 by our DFT code.", "cubic_cell_side_angstrom": 10.583, "positions_angstrom": {"Ga": [[4.16, 1.01, 5.73], [10.47, 7.81, 0.96], [2.39, 7.74, 6.72], [3.4, 0.98, 2.54], [1.28, 0.07, 7.29], [9.72, 5.14, 2.85], [1.91, 6.45, 3.85], [3.71, 3.92, 4.2], [7.51, 6.02, 0.38], [1.27, 1.4, 4.49], [2.27, 4.83, 6.8], [4.43, 8.85, 4.14], [7.36, 9.04, 5.41], [2.61, 8.34, 1.68]], "In": [[2.94, 10.56, 10.25], [1.92, 3.6, 1.49], [8.6, 2.67, 0.8], [10.1, 6.67, 5.95], [2.38, 2.73, 8.83], [6.43, 0.72, 2.55], [10.0, 2.87, 6.64], [8.01, 8.2, 8.58], [7.78, 7.68, 2.9], [3.0, 5.93, 9.67], [5.2, 6.7, 6.17], [6.03, 0.88, 8.93], [5.45, 8.4, 0.49], [9.61, 0.75, 9.05], [5.31, 3.04, 0.27], [7.85, 4.21, 8.22]], "O": [[4.03, 1.74, 9.65], [6.8, 1.45, 0.34], [6.17, 3.07, 8.73], [9.54, 9.02, 2.21], [10.28, 3.92, 1.56], [1.28, 7.82, 5.14], [0.91, 6.72, 10.23], [8.85, 8.07, 4.73], [1.42, 3.23, 6.97], [7.8, 2.32, 2.85], [2.3, 0.7, 5.92], [10.28, 2.23, 4.64], [8.08, 5.24, 3.69], [3.52, 4.41, 8.13], [9.49, 8.65, 10.12], [3.67, 7.28, 0.56], [4.87, 2.06, 2.18], [3.94, 4.55, 0.55], [1.43, 9.33, 0.55], [2.58, 2.42, 3.63], [9.66, 8.05, 7.42], [3.86, 7.1, 7.94], [4.37, 2.83, 5.63], [4.41, 0.13, 4.07], [3.2, 5.48, 5.35], [5.07, 0.32, 7.12], [7.78, 10.32, 8.91], [6.84, 9.43, 1.72], [3.93, 8.46, 5.88], [6.29, 6.74, 1.72], [2.13, 1.51, 1.18], [8.67, 5.59, 9.54], [1.39, 0.88, 8.99], [6.66, 7.25, 9.79], [7.1, 4.22, 0.85], [1.29, 6.28, 7.32], [1.51, 4.14, 10.05], [1.1, 7.46, 2.41], [7.34, 0.02, 4.48], [4.79, 9.69, 9.56], [7.91, 2.7, 6.2], [0.25, 5.54, 4.25], [2.62, 4.97, 2.87], [3.82, 9.88, 1.64], [1.22, 10.5, 3.39], [3.5, 7.57, 3.23], [1.82, 9.04, 7.91], [10.15, 0.68, 7.03], [9.26, 2.84, 9.11], [9.09, 6.47, 1.55], [9.64, 0.86, 0.58], [5.21, 4.75, 3.59], [6.36, 5.11, 6.69], [9.24, 4.9, 6.71], [6.1, 8.01, 4.36], [6.61, 8.32, 6.95]], "Zn": [[0.41, 7.93, 8.81], [8.43, 1.59, 4.63], [8.44, 9.87, 0.71], [5.13, 3.63, 7.2], [4.77, 9.01, 7.73], [4.47, 5.84, 2.07], [7.73, 4.49, 5.39], [10.4, 5.03, 10.07], [6.75, 4.0, 2.86], [0.55, 0.23, 1.59], [0.13, 8.87, 3.81]]}}, "density": {"method": "The volume that VASP's r²SCAN+rVV10 gave after the learned potential's quench.", "known_error": "It was 4% from the measured density (root mean square) in 45 oxide glasses and dense films.", "g_per_cm3": 6.2}, "thermal_conductivity": {"method": "Calculated by the harmonic theory of Allen and Feldman, in r²SCAN+rVV10 without spin, by our plane-wave PAW DFT code. That relaxed the cell's atoms again at its volume, to 0.003 eV/Å, and found its force constants by perturbation theory, at 500 eV and Γ. They were interpolated to 4×4×4 wavevectors, with the long-ranged forces of the Born charges. A mode's diffusivity sums its couplings to the others by the heat flux, and we gave that sum's delta function a Gaussian's standard deviation of 1.1 meV, which is four spacings of the lower half of the modes. The modes have Bose–Einstein statistics, and the structure is frozen at every temperature. Anharmonicity, the long free paths of sound waves, any electrons' heat and a film's interfaces are left out.", "known_error": "It usually reads low, and it failed its check on films. For about 55 bulk oxide glasses at room temperature, it gave a median 0.8 of the measured value, and 0.65 to 1.1 for eight in ten. About a quarter of those were measured as diffusivities, which we multiplied by our own heat capacities. For 19 oxide and nitride films the median was 0.8 too, but that range was 0.5 to 1.6, and it predicted the changes between one laboratory's films no better than assuming none. In–Zn and In–Ga–Zn oxides read 0.45 to 0.75, and no oxide of Hf or Zr could be checked. Other temperatures are nearly unchecked, and the cold values can be much lower still, as Si₃N₄'s was at 100 K.", "at_300_k_w_per_m_k": 0.801, "along_x_y_and_z_at_300_k_w_per_m_k": [0.795, 0.833, 0.776], "by_temperature_w_per_m_k": {"100 K": 0.439, "150 K": 0.584, "200 K": 0.684, "250 K": 0.754, "300 K": 0.801, "400 K": 0.859, "500 K": 0.89, "600 K": 0.908}}, "dielectric_response": {"method": "Perturbation theory in r²SCAN+rVV10 by our DFT code, on a shifted 2×2×2 mesh, with the ions' part from the harmonic modes at Γ. One soft mode can dominate that part in a cell.", "known_error": "These weren't themselves checked against measurements. In 356 oxide cells both constants were a median 2% above those of a method in VASP, whose static constant erred by about 25% against measured oxides. That one was 1.6 to 1.8 times too high for five of nine films with much La or Zr, and only 0.4 to 0.6 of the four highest measured constants, those of Nb₂O₅, SrTa₂O₆, LaLuO₃ and a bismuth borate.", "electronic_dielectric_constant": 4.18, "static_dielectric_constant": 14.0, "mean_born_charges_e": {"Ga": 2.96, "In": 3.27, "O": -2.1, "Zn": 2.14}}, "notes_on_the_results": {"remarks": ["One melt gave no relaxation. The relaxation stalled."]}, "run_times": ["r²SCAN+rVV10 relaxation, perturbation theory with a field and Allen–Feldman sums in our DFT code (97 atoms): 733 s on 16 vCPUs (Intel Xeon)."]}